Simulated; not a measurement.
{"series": "A molecule breaks one of a surface atom's bonds (the etchant: H₂O; the surface: Si(100)-(2×1), with one H on each dimer atom; the site: 1; the bond: to *SiH (a dimer bond); the atom's end groups: H; the atom's bonds to the solid: 3)", "what_changes": "the proton's relay", "about": "These values are gathered from the members' own records, and the series may have further members that aren't given here. A pair of members is compared in the methods that have both. The methods disagree on it if two put it in opposite orders, each by more than any stated margin, and it's otherwise too close to tell if one is within that margin. Signs are counted likewise. A percentage is null where the mean size is within the margin. Agreement between methods doesn't show that they're right.", "quantities": [{"quantity": "the barrier from the lowest earlier minimum on the surface to the saddle, in eV", "methods_and_checks": ["Plane-wave PAW DFT on slabs in the DFT code, with no zero-point terms. A learned potential proposed the structures, r²SCAN+rVV10 converged them, and any other method is a single point on those. Where 17 saddles from the same search were set against experiments, mostly for small molecules on silicon and metals, r²SCAN+rVV10's energy from the gas was off by 0.38 eV on average (70% of their mean size), and too low in 16. Against seven measured activation energies of eliminations from silanes, halodisilanes and germanes in the gas, r²SCAN+rVV10 with zero-point terms was off by 0.18 eV on average (8%), and missed our mark on the changes between like reactions (0.28 eV off, or about 100% of their mean size). On those molecules ωB97M-V (7%) and CCSD(T) (5%) met our marks. The highest step of one atom's removal didn't predict the measured activation energies of eight whole etches of Si and SiO₂, and missed our mark. Three of those, all by halogens or their atoms, had a stage for which no path to a stable product was found, and the other five were off by 0.8 eV on average (about 80%). RPBE has no dispersion term, so can put a state that dispersion binds, as it does a large adsorbed molecule, far too high. The methods' agreement is therefore also counted without it. A value “on a cluster” is a hybrid's on the slab, corrected to the named method on a cluster that is cut from it, and so isn't independent of that hybrid's."], "members": [{"member": "H₂O", "note": "Its own record lists a doubt.", "r²SCAN+rVV10": 1.25, "CCSD(T) on a cluster": 1.52, "HSE06-D3(BJ)": 1.23, "rev-vdW-DF2": 1.16, "RPBE": 1.27, "ωB97M-V": 1.41}, {"member": "none", "note": "Its own record lists a doubt.", "r²SCAN+rVV10": 1.36, "CCSD(T) on a cluster": 1.55, "HSE06-D3(BJ)": 1.34, "rev-vdW-DF2": 1.27, "RPBE": 1.36, "ωB97M-V": 1.46}], "agreement": {"margin": 0.03, "all methods but CCSD(T) on a cluster and RPBE": {"on_each_member's_sign": {"agree": 2, "disagree": 0}, "on_each_pair's_order": {"agree": 1, "disagree": 0}}, "all methods": {"on_each_member's_sign": {"agree": 2, "disagree": 0}, "on_each_pair's_order": {"agree": 0, "disagree": 0, "too_close_to_tell": 1}}, "HSE06-D3(BJ) against r²SCAN+rVV10": {"on_each_member's_sign": {"agree": 2, "disagree": 0}, "on_each_pair's_order": {"agree": 1, "disagree": 0}, "mean_difference": -0.02, "mean_absolute_difference_as_percent_of_the_mean_size": 1.5, "mean_absolute_difference_in_changes_between_members_as_percent_of_their_mean_size": 0.0}, "rev-vdW-DF2 against r²SCAN+rVV10": {"on_each_member's_sign": {"agree": 2, "disagree": 0}, "on_each_pair's_order": {"agree": 1, "disagree": 0}, "mean_difference": -0.09, "mean_absolute_difference_as_percent_of_the_mean_size": 6.9, "mean_absolute_difference_in_changes_between_members_as_percent_of_their_mean_size": 0.0}, "ωB97M-V against r²SCAN+rVV10": {"on_each_member's_sign": {"agree": 2, "disagree": 0}, "on_each_pair's_order": {"agree": 1, "disagree": 0}, "mean_difference": 0.13, "mean_absolute_difference_as_percent_of_the_mean_size": 10.0, "mean_absolute_difference_in_changes_between_members_as_percent_of_their_mean_size": 54.5}, "CCSD(T) on a cluster against r²SCAN+rVV10": {"on_each_member's_sign": {"agree": 2, "disagree": 0}, "on_each_pair's_order": {"agree": 0, "disagree": 0, "too_close_to_tell": 1}, "mean_difference": 0.23, "mean_absolute_difference_as_percent_of_the_mean_size": 17.6, "mean_absolute_difference_in_changes_between_members_as_percent_of_their_mean_size": 72.7}, "RPBE against r²SCAN+rVV10": {"on_each_member's_sign": {"agree": 2, "disagree": 0}, "on_each_pair's_order": {"agree": 1, "disagree": 0}, "mean_difference": 0.01, "mean_absolute_difference_as_percent_of_the_mean_size": 0.8, "mean_absolute_difference_in_changes_between_members_as_percent_of_their_mean_size": 18.2}}}, {"quantity": "the largest rise on the whole way from the reactants to the products, any desorption included, in eV", "methods_and_checks": ["Plane-wave PAW DFT on slabs in the DFT code, with no zero-point terms. A learned potential proposed the structures, r²SCAN+rVV10 converged them, and any other method is a single point on those. Where 17 saddles from the same search were set against experiments, mostly for small molecules on silicon and metals, r²SCAN+rVV10's energy from the gas was off by 0.38 eV on average (70% of their mean size), and too low in 16. Against seven measured activation energies of eliminations from silanes, halodisilanes and germanes in the gas, r²SCAN+rVV10 with zero-point terms was off by 0.18 eV on average (8%), and missed our mark on the changes between like reactions (0.28 eV off, or about 100% of their mean size). On those molecules ωB97M-V (7%) and CCSD(T) (5%) met our marks. The highest step of one atom's removal didn't predict the measured activation energies of eight whole etches of Si and SiO₂, and missed our mark. Three of those, all by halogens or their atoms, had a stage for which no path to a stable product was found, and the other five were off by 0.8 eV on average (about 80%). RPBE has no dispersion term, so can put a state that dispersion binds, as it does a large adsorbed molecule, far too high. The methods' agreement is therefore also counted without it. A value “on a cluster” is a hybrid's on the slab, corrected to the named method on a cluster that is cut from it, and so isn't independent of that hybrid's."], "members": [{"member": "H₂O", "note": "Its own record lists a doubt.", "r²SCAN+rVV10": 1.25, "CCSD(T) on a cluster": 1.52, "HSE06-D3(BJ)": 1.23, "rev-vdW-DF2": 1.16, "RPBE": 1.41, "ωB97M-V": 1.41}, {"member": "none", "note": "Its own record lists a doubt.", "r²SCAN+rVV10": 1.36, "CCSD(T) on a cluster": 1.55, "HSE06-D3(BJ)": 1.34, "rev-vdW-DF2": 1.27, "RPBE": 1.47, "ωB97M-V": 1.46}], "agreement": {"margin": 0.03, "all methods but CCSD(T) on a cluster and RPBE": {"on_each_member's_sign": {"agree": 2, "disagree": 0}, "on_each_pair's_order": {"agree": 1, "disagree": 0}}, "all methods": {"on_each_member's_sign": {"agree": 2, "disagree": 0}, "on_each_pair's_order": {"agree": 0, "disagree": 0, "too_close_to_tell": 1}}, "HSE06-D3(BJ) against r²SCAN+rVV10": {"on_each_member's_sign": {"agree": 2, "disagree": 0}, "on_each_pair's_order": {"agree": 1, "disagree": 0}, "mean_difference": -0.02, "mean_absolute_difference_as_percent_of_the_mean_size": 1.5, "mean_absolute_difference_in_changes_between_members_as_percent_of_their_mean_size": 0.0}, "rev-vdW-DF2 against r²SCAN+rVV10": {"on_each_member's_sign": {"agree": 2, "disagree": 0}, "on_each_pair's_order": {"agree": 1, "disagree": 0}, "mean_difference": -0.09, "mean_absolute_difference_as_percent_of_the_mean_size": 6.9, "mean_absolute_difference_in_changes_between_members_as_percent_of_their_mean_size": 0.0}, "ωB97M-V against r²SCAN+rVV10": {"on_each_member's_sign": {"agree": 2, "disagree": 0}, "on_each_pair's_order": {"agree": 1, "disagree": 0}, "mean_difference": 0.13, "mean_absolute_difference_as_percent_of_the_mean_size": 10.0, "mean_absolute_difference_in_changes_between_members_as_percent_of_their_mean_size": 54.5}, "CCSD(T) on a cluster against r²SCAN+rVV10": {"on_each_member's_sign": {"agree": 2, "disagree": 0}, "on_each_pair's_order": {"agree": 0, "disagree": 0, "too_close_to_tell": 1}, "mean_difference": 0.23, "mean_absolute_difference_as_percent_of_the_mean_size": 17.6, "mean_absolute_difference_in_changes_between_members_as_percent_of_their_mean_size": 72.7}, "RPBE against r²SCAN+rVV10": {"on_each_member's_sign": {"agree": 2, "disagree": 0}, "on_each_pair's_order": {"agree": 1, "disagree": 0}, "mean_difference": 0.135, "mean_absolute_difference_as_percent_of_the_mean_size": 10.3, "mean_absolute_difference_in_changes_between_members_as_percent_of_their_mean_size": 45.5}}}, {"quantity": "the saddle's energy from the gas, in eV", "methods_and_checks": ["Plane-wave PAW DFT on slabs in the DFT code, with no zero-point terms. A learned potential proposed the structures, r²SCAN+rVV10 converged them, and any other method is a single point on those. Where 17 saddles from the same search were set against experiments, mostly for small molecules on silicon and metals, r²SCAN+rVV10's energy from the gas was off by 0.38 eV on average (70% of their mean size), and too low in 16. Against seven measured activation energies of eliminations from silanes, halodisilanes and germanes in the gas, r²SCAN+rVV10 with zero-point terms was off by 0.18 eV on average (8%), and missed our mark on the changes between like reactions (0.28 eV off, or about 100% of their mean size). On those molecules ωB97M-V (7%) and CCSD(T) (5%) met our marks. The highest step of one atom's removal didn't predict the measured activation energies of eight whole etches of Si and SiO₂, and missed our mark. Three of those, all by halogens or their atoms, had a stage for which no path to a stable product was found, and the other five were off by 0.8 eV on average (about 80%). RPBE has no dispersion term, so can put a state that dispersion binds, as it does a large adsorbed molecule, far too high. The methods' agreement is therefore also counted without it. A value “on a cluster” is a hybrid's on the slab, corrected to the named method on a cluster that is cut from it, and so isn't independent of that hybrid's."], "members": [{"member": "H₂O", "note": "Its own record lists a doubt.", "r²SCAN+rVV10": 0.59, "CCSD(T) on a cluster": 0.87, "HSE06-D3(BJ)": 0.64, "rev-vdW-DF2": 0.6, "RPBE": 1.41, "ωB97M-V": 0.73}, {"member": "none", "note": "Its own record lists a doubt.", "r²SCAN+rVV10": 1.11, "CCSD(T) on a cluster": 1.3, "HSE06-D3(BJ)": 1.12, "rev-vdW-DF2": 1.06, "RPBE": 1.47, "ωB97M-V": 1.2}], "agreement": {"margin": 0.03, "all methods but CCSD(T) on a cluster and RPBE": {"on_each_member's_sign": {"agree": 2, "disagree": 0}, "on_each_pair's_order": {"agree": 1, "disagree": 0}}, "all methods": {"on_each_member's_sign": {"agree": 2, "disagree": 0}, "on_each_pair's_order": {"agree": 1, "disagree": 0}}, "HSE06-D3(BJ) against r²SCAN+rVV10": {"on_each_member's_sign": {"agree": 2, "disagree": 0}, "on_each_pair's_order": {"agree": 1, "disagree": 0}, "mean_difference": 0.03, "mean_absolute_difference_as_percent_of_the_mean_size": 3.5, "mean_absolute_difference_in_changes_between_members_as_percent_of_their_mean_size": 7.7}, "rev-vdW-DF2 against r²SCAN+rVV10": {"on_each_member's_sign": {"agree": 2, "disagree": 0}, "on_each_pair's_order": {"agree": 1, "disagree": 0}, "mean_difference": -0.02, "mean_absolute_difference_as_percent_of_the_mean_size": 3.5, "mean_absolute_difference_in_changes_between_members_as_percent_of_their_mean_size": 11.5}, "ωB97M-V against r²SCAN+rVV10": {"on_each_member's_sign": {"agree": 2, "disagree": 0}, "on_each_pair's_order": {"agree": 1, "disagree": 0}, "mean_difference": 0.115, "mean_absolute_difference_as_percent_of_the_mean_size": 13.5, "mean_absolute_difference_in_changes_between_members_as_percent_of_their_mean_size": 9.6}, "CCSD(T) on a cluster against r²SCAN+rVV10": {"on_each_member's_sign": {"agree": 2, "disagree": 0}, "on_each_pair's_order": {"agree": 1, "disagree": 0}, "mean_difference": 0.235, "mean_absolute_difference_as_percent_of_the_mean_size": 27.6, "mean_absolute_difference_in_changes_between_members_as_percent_of_their_mean_size": 17.3}, "RPBE against r²SCAN+rVV10": {"on_each_member's_sign": {"agree": 2, "disagree": 0}, "on_each_pair's_order": {"agree": 1, "disagree": 0}, "mean_difference": 0.59, "mean_absolute_difference_as_percent_of_the_mean_size": 69.4, "mean_absolute_difference_in_changes_between_members_as_percent_of_their_mean_size": 88.5}}}, {"quantity": "the adsorption energy, in eV", "methods_and_checks": ["Plane-wave PAW DFT on slabs in the DFT code, with no zero-point terms. A learned potential proposed the structures, r²SCAN+rVV10 converged them, and any other method is a single point on those. Where 17 saddles from the same search were set against experiments, mostly for small molecules on silicon and metals, r²SCAN+rVV10's energy from the gas was off by 0.38 eV on average (70% of their mean size), and too low in 16. Against seven measured activation energies of eliminations from silanes, halodisilanes and germanes in the gas, r²SCAN+rVV10 with zero-point terms was off by 0.18 eV on average (8%), and missed our mark on the changes between like reactions (0.28 eV off, or about 100% of their mean size). On those molecules ωB97M-V (7%) and CCSD(T) (5%) met our marks. The highest step of one atom's removal didn't predict the measured activation energies of eight whole etches of Si and SiO₂, and missed our mark. Three of those, all by halogens or their atoms, had a stage for which no path to a stable product was found, and the other five were off by 0.8 eV on average (about 80%). RPBE has no dispersion term, so can put a state that dispersion binds, as it does a large adsorbed molecule, far too high. The methods' agreement is therefore also counted without it. A value “on a cluster” is a hybrid's on the slab, corrected to the named method on a cluster that is cut from it, and so isn't independent of that hybrid's."], "members": [{"member": "H₂O", "note": "Its own record lists a doubt.", "r²SCAN+rVV10": -0.66, "CCSD(T) on a cluster": -0.65, "HSE06-D3(BJ)": -0.59, "rev-vdW-DF2": -0.56, "RPBE": 0.13, "ωB97M-V": -0.68}, {"member": "none", "note": "Its own record lists a doubt.", "r²SCAN+rVV10": -0.25, "CCSD(T) on a cluster": -0.25, "HSE06-D3(BJ)": -0.23, "rev-vdW-DF2": -0.21, "RPBE": 0.11, "ωB97M-V": -0.26}], "agreement": {"margin": 0.03, "all methods but CCSD(T) on a cluster and RPBE": {"on_each_member's_sign": {"agree": 2, "disagree": 0}, "on_each_pair's_order": {"agree": 1, "disagree": 0}}, "all methods": {"on_each_member's_sign": {"agree": 0, "disagree": 2}, "on_each_pair's_order": {"agree": 0, "disagree": 0, "too_close_to_tell": 1}}, "HSE06-D3(BJ) against r²SCAN+rVV10": {"on_each_member's_sign": {"agree": 2, "disagree": 0}, "on_each_pair's_order": {"agree": 1, "disagree": 0}, "mean_difference": 0.045, "mean_absolute_difference_as_percent_of_the_mean_size": 9.9, "mean_absolute_difference_in_changes_between_members_as_percent_of_their_mean_size": 12.2}, "rev-vdW-DF2 against r²SCAN+rVV10": {"on_each_member's_sign": {"agree": 2, "disagree": 0}, "on_each_pair's_order": {"agree": 1, "disagree": 0}, "mean_difference": 0.07, "mean_absolute_difference_as_percent_of_the_mean_size": 15.4, "mean_absolute_difference_in_changes_between_members_as_percent_of_their_mean_size": 14.6}, "ωB97M-V against r²SCAN+rVV10": {"on_each_member's_sign": {"agree": 2, "disagree": 0}, "on_each_pair's_order": {"agree": 1, "disagree": 0}, "mean_difference": -0.015, "mean_absolute_difference_as_percent_of_the_mean_size": 3.3, "mean_absolute_difference_in_changes_between_members_as_percent_of_their_mean_size": 2.4}, "CCSD(T) on a cluster against r²SCAN+rVV10": {"on_each_member's_sign": {"agree": 2, "disagree": 0}, "on_each_pair's_order": {"agree": 1, "disagree": 0}, "mean_difference": 0.005, "mean_absolute_difference_as_percent_of_the_mean_size": 1.1, "mean_absolute_difference_in_changes_between_members_as_percent_of_their_mean_size": 2.4}, "RPBE against r²SCAN+rVV10": {"on_each_member's_sign": {"agree": 0, "disagree": 2}, "on_each_pair's_order": {"agree": 0, "disagree": 0, "too_close_to_tell": 1}, "mean_difference": 0.575, "mean_absolute_difference_as_percent_of_the_mean_size": 126.4, "mean_absolute_difference_in_changes_between_members_as_percent_of_their_mean_size": 104.9}}}, {"quantity": "the reaction energy, in eV", "methods_and_checks": ["Plane-wave PAW DFT on slabs in the DFT code, with no zero-point terms. A learned potential proposed the structures, r²SCAN+rVV10 converged them, and any other method is a single point on those. Where 17 saddles from the same search were set against experiments, mostly for small molecules on silicon and metals, r²SCAN+rVV10's energy from the gas was off by 0.38 eV on average (70% of their mean size), and too low in 16. Against seven measured activation energies of eliminations from silanes, halodisilanes and germanes in the gas, r²SCAN+rVV10 with zero-point terms was off by 0.18 eV on average (8%), and missed our mark on the changes between like reactions (0.28 eV off, or about 100% of their mean size). On those molecules ωB97M-V (7%) and CCSD(T) (5%) met our marks. The highest step of one atom's removal didn't predict the measured activation energies of eight whole etches of Si and SiO₂, and missed our mark. Three of those, all by halogens or their atoms, had a stage for which no path to a stable product was found, and the other five were off by 0.8 eV on average (about 80%). RPBE has no dispersion term, so can put a state that dispersion binds, as it does a large adsorbed molecule, far too high. The methods' agreement is therefore also counted without it. A value “on a cluster” is a hybrid's on the slab, corrected to the named method on a cluster that is cut from it, and so isn't independent of that hybrid's. A relay comes back unchanged, so it can't change this energy. Any differences here only show which forms of the surface and the product each case's search found."], "members": [{"member": "H₂O", "note": "Its own record lists a doubt. It's to the lowest product found. The path's own is -0.79 eV in r²SCAN+rVV10.", "r²SCAN+rVV10": -0.84, "CCSD(T) on a cluster": -0.82, "HSE06-D3(BJ)": -0.72, "rev-vdW-DF2": -0.77, "RPBE": -0.3, "ωB97M-V": -0.87}, {"member": "none", "note": "Its own record lists a doubt. It's to the lowest product found. The path's own is -0.78 eV in r²SCAN+rVV10.", "r²SCAN+rVV10": -0.84, "CCSD(T) on a cluster": -0.82, "HSE06-D3(BJ)": -0.72, "rev-vdW-DF2": -0.77, "RPBE": -0.3, "ωB97M-V": -0.87}], "agreement": {"margin": 0.03, "all methods but CCSD(T) on a cluster and RPBE": {"on_each_member's_sign": {"agree": 2, "disagree": 0}, "on_each_pair's_order": {"agree": 0, "disagree": 0, "too_close_to_tell": 1}}, "all methods": {"on_each_member's_sign": {"agree": 2, "disagree": 0}, "on_each_pair's_order": {"agree": 0, "disagree": 0, "too_close_to_tell": 1}}, "HSE06-D3(BJ) against r²SCAN+rVV10": {"on_each_member's_sign": {"agree": 2, "disagree": 0}, "on_each_pair's_order": {"agree": 0, "disagree": 0, "too_close_to_tell": 1}, "mean_difference": 0.12, "mean_absolute_difference_as_percent_of_the_mean_size": 14.3, "mean_absolute_difference_in_changes_between_members_as_percent_of_their_mean_size": null}, "rev-vdW-DF2 against r²SCAN+rVV10": {"on_each_member's_sign": {"agree": 2, "disagree": 0}, "on_each_pair's_order": {"agree": 0, "disagree": 0, "too_close_to_tell": 1}, "mean_difference": 0.07, "mean_absolute_difference_as_percent_of_the_mean_size": 8.3, "mean_absolute_difference_in_changes_between_members_as_percent_of_their_mean_size": null}, "ωB97M-V against r²SCAN+rVV10": {"on_each_member's_sign": {"agree": 2, "disagree": 0}, "on_each_pair's_order": {"agree": 0, "disagree": 0, "too_close_to_tell": 1}, "mean_difference": -0.03, "mean_absolute_difference_as_percent_of_the_mean_size": 3.6, "mean_absolute_difference_in_changes_between_members_as_percent_of_their_mean_size": null}, "CCSD(T) on a cluster against r²SCAN+rVV10": {"on_each_member's_sign": {"agree": 2, "disagree": 0}, "on_each_pair's_order": {"agree": 0, "disagree": 0, "too_close_to_tell": 1}, "mean_difference": 0.02, "mean_absolute_difference_as_percent_of_the_mean_size": 2.4, "mean_absolute_difference_in_changes_between_members_as_percent_of_their_mean_size": null}, "RPBE against r²SCAN+rVV10": {"on_each_member's_sign": {"agree": 2, "disagree": 0}, "on_each_pair's_order": {"agree": 0, "disagree": 0, "too_close_to_tell": 1}, "mean_difference": 0.54, "mean_absolute_difference_as_percent_of_the_mean_size": 64.3, "mean_absolute_difference_in_changes_between_members_as_percent_of_their_mean_size": null}}}]}